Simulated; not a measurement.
{"formula": "C2H4N6O2", "space_group": "C2/c", "property": "Bader charges", "method": {"name": "r²SCAN+rVV10, with Bader's analysis of the density", "program": "our DFT code", "known_error": "In our tests on over 100 crystals, our DFT code's and VASP's mean charges of an element differed by 0.01 e in the median, and by about 0.3 e at most, in perchlorates, where our DFT code's match a calculation with all the electrons."}, "notes": ["Sites are numbered by element in the order of the structure's list, and are given only where an element's atoms differ by 0.05 e or more.", "A Bader charge is not an oxidation state: in a salt it's usually smaller, and in an alloy it also counts how the atoms share the space.", "Our own script averages the atoms' charges, and gives any maximum of the density on a bond between two like atoms of a non-metal or metalloid to those atoms.", "The remaining notes are on the crystal's structure and ground state.", "In a crystal of molecules, the gap in r²SCAN+rVV10 was typically 35 to 45% narrower than by G₀W₀ in our tests."], "caution": "The crystal's structure or ground state is in some doubt; see the notes after the results.", "structure": {"cell": {"a": 12.664, "b": 4.727, "c": 17.989, "beta": 100.02}, "sites": [["C", "8f", 0.0988, 0.2479, 0.0829], ["C", "8f", 0.1875, 0.379, 0.1269], ["H", "8f", 0.033, 0.4683, 0.3967], ["H", "8f", 0.0559, 0.2046, 0.4669], ["H", "8f", 0.0908, 0.0456, 0.8692], ["H", "8f", 0.1107, 0.2661, 0.8017], ["O", "8f", 0.1046, 0.3148, 0.6915], ["O", "8f", 0.2205, 0.2086, 0.2964], ["N", "8f", 0.0057, 0.297, 0.4227], ["N", "8f", 0.1174, 0.2433, 0.859], ["N", "8f", 0.1387, 0.0396, 0.043], ["N", "8f", 0.1921, 0.3977, 0.6766], ["N", "8f", 0.225, 0.2626, 0.8903], ["N", "8f", 0.244, 0.0353, 0.0607]], "relaxed_in": "r²SCAN+rVV10", "starting_structure": "a measured one from the Crystallography Open Database"}, "values": {"mean_charges_e": {"C": 1.01, "H": 0.48, "O": -0.52, "N": -0.49}, "charges_of_unlike_sites_e": {"C1": 1.14, "C2": 0.89, "H1": 0.52, "H2": 0.5, "H3": 0.44, "H4": 0.47, "N1": -1.34, "N2": -0.68, "N3": -0.65, "N4": 0.23, "N5": -0.44, "N6": -0.03}, "mean_basin_volumes_Å3": {"C": 7.1, "H": 2.9, "O": 15.3, "N": 11.9}}, "ground_state": {"method": "r²SCAN+rVV10", "program": "our DFT code", "energy_above_hull_meV_per_atom": 500, "magnetic_order": "none"}, "notes_on_the_results": {"notes": ["The basins leave out 3% of the cell, where the density is under 0.001 electrons per bohr³.", "The remaining notes are on the crystal's structure and ground state.", "Another structure of this formula, a measured one (COD 7124690) in space group P2_1, made of separate C₂H₄O₂N₆ molecules whose atoms are bonded differently, lies 28 meV per atom below the crystal."]}, "run_times": {"this_property": ["Our DFT code, r²SCAN+rVV10 single point with Bader charges (56 atoms, 96 k-points): 53 s on 16 vCPUs (Intel Xeon)."]}}